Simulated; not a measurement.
{"formula": "Sr4BiSbO", "space_group": "Cmcm", "property": "large polarons", "method": {"name": "r²SCAN+rVV10, by Fröhlich's model and Feynman's solution of it, from the band masses, the Born charges and the vibrations at Γ, with the response to a field in r²SCAN", "program": "dft", "known_error": "In our tests on six simple semiconductors and halides, the electrons' coupling lay within 20% of the value that follows from measurements in five (listed by Devreese, arXiv:cond-mat/0004497) and was half of it in CuCl (whose measured phonon we took from memory), and holes, edges of d or f bands and compounds of Pb, Bi or Po weren't tested."}, "notes": ["Spin–orbit coupling is left out. Where an edge is made of the levels of Bi or Sb, other than s levels, it can change that carrier's mass severalfold, and the other values change with the mass.", "Masses are in electron masses, at the polar phonons' energy from each band edge, and α is the Fröhlich coupling. The model leaves out short-range forces, which can trap a carrier whatever its α.", "Here k is in the reciprocal vectors of the cell that is given.", "The remaining notes are on the crystal's structure and ground state.", "Without spin–orbit coupling, the gap in r²SCAN+rVV10 of a compound of Pb, Bi or Po can be far wider than the real one, as it is in PbTe and Bi₂Te₃.", "With spin–orbit coupling a gap in r²SCAN+rVV10 is usually too narrow, so it needn't be nearer the real one than the gap without."], "caution": "Some of these results are doubtful; see the notes after them.", "values": {"electron_frohlich_coupling": null, "electron_polaron_binding_meV": null, "electron_polaron_mass_m_e": null, "hole_frohlich_coupling": null, "hole_polaron_binding_meV": null, "hole_polaron_mass_m_e": null, "mean_longitudinal_polar_phonon_meV": null}, "structure": {"cell": {"a": 7.036, "b": 17.355, "c": 7.04}, "sites": [["Sr", "4c", 0, 0.079, 0.25], ["Sr", "4c", 0, 0.4147, 0.25], ["Sr", "8d", 0.25, 0.25, 0], ["Bi", "4c", 0, 0.6101, 0.25], ["Sb", "4c", 0, 0.887, 0.25], ["O", "4c", 0, 0.2545, 0.25]], "relaxed_in": "r²SCAN+rVV10", "starting_structure": "a calculated one from the Alexandria database"}, "ground_state": {"method": "r²SCAN+rVV10", "program": "dft", "energy_above_hull_meV_per_atom": 1, "magnetic_order": "none"}, "notes_on_the_results": {"notes": ["A polar vibration is so soft that the coupling depends on small errors in the forces. The lowest polar one lies at 29 cm⁻¹, and its kinetic energy is 59% Sr and 36% O. Adding (2.5 meV)² to the square of each vibration's energy changes the coupling by more than our limit of 8%.", "ε∞ is 7.62 and ε₀ is too large to be sure of, and 1/ε∞ − 1/ε₀, as a mean over directions, is 0.102. The longitudinal polar modes that screen most lie between 6 and 41 meV. One mean stands for them only roughly. Of all this, only ε∞ counts as a value.", "Electrons, at the zone-boundary point k = (0, 1, 0): the conductivity mass is 0.23, and α uses ⟨√m⟩² = 0.26. Summed over the polar modes, α is 1.61, and with a mean phonon of 17 meV the length √(ħ/2mω) is 29.5 Å. The polaron is bound by 27.6 meV, and its mass is 0.32. With the band's anisotropy, the coupling is taken to add to the polaron's mass as α = 1.79 would in a round band. By direction and band, the masses run from about 0.17 to 0.84 or more, so one mass stands for them only roughly. None of these numbers for the electrons counts as a value, since they rest on that soft vibration.", "Holes, at Γ: the conductivity mass is 0.31, and α uses ⟨√m⟩² = 0.37, over 2 bands. Summed over the polar modes, α is 1.93, and with a mean phonon of 17 meV the length √(ħ/2mω) is 24.6 Å. The polaron is bound by 33.3 meV, and its mass is 0.50. With the band's anisotropy, the coupling is taken to add to the polaron's mass as α = 2.39 would in a round band. The bands' mixing, which is left out, would make the polaron heavier. By direction and band, the masses run from about 0.14 to 1.4 or more, so one mass stands for them only roughly. None of these numbers for the holes counts as a value, since they rest on that soft vibration.", "With so narrow a calculated gap, ε∞ and a light band's mass can be far off, and the polarons' values with them."]}, "run_times": {"this_property": ["r²SCAN+rVV10 finite-difference Γ-point phonons with their ground state, 2 runs (14 atoms): 3.3 min (75 k-points) and 5.0 min (200 k-points) on 16 vCPUs.", "r²SCAN DFPT permittivity and Born charges with their ground state (14 atoms, 75 k-points, 315-point k-mesh for the density and further k-points of its own for the field's response): 3.8 min on 16 vCPUs (Intel Xeon).", "r²SCAN+rVV10 single point with band energies, 2 runs (14 atoms, 24 k-points, bands at 56 k-points): 14 to 15 s each on 16 vCPUs (Intel Xeon).", "Together these used 3.4 vCPU-hours."]}}